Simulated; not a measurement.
{"formula": "MgZn7Se8", "space_group": "F-43m", "property": "a dopant's or impurity's charge states, levels and formation energy", "of": {"defect": "As on Zn's site", "site": ["Zn", "4b", 0.5, 0.5, 0.5]}, "series": ["Guests on Zn's site in MgZn7Se8 (F-43m)", "As on Zn's site in different crystals"], "results": {"r²SCAN": {"method": {"name": "r²SCAN supercell at one k-point, searched from several starting structures in PBEsol, corrected for its size, and set against HSE06's band edges, with the energies of the states that are stable or nearly so from a larger supercell of 128 atoms", "program": "VASP 6.6.1 for the supercells and the alignment of the band edges, and our DFT code for the host's permittivities, gap in HSE06 and competing phases, with our own scripts for the search, the relaxations and the size correction", "known_error": "As it's run here, against 16 measured levels of s and p elements on a site (12 in Si or Ge), this method was 0.09 eV off on average, or 7% of the gap (34% at worst), where guessing mid-gap is 31% off. That passed our mark. It gave no value for 2 more. The tests of the method as it's run here weren't blind: the calculation, and our rules for which values count, were refined after results on those cases had been seen, though nothing was fitted to them. Formation energies were checked only for 8 interstitial 3d metals in Si, and were 0.43 eV (16%) from measured ones on average, and mostly too low.", "formation_energies": "They are VASP's, all raised by 0.04 eV, which is our DFT code's difference from it on single points at a charge of +1, each with its own elements. That is because VASP's PAW files here are lighter."}, "values": {"host_band_gap_in_HSE06_eV": 2.5, "stable_charges": [2, 1, 0, -1], "transition_levels": [{"charges": "+2/+1", "above_valence_band_eV": 0.13, "below_conduction_band_eV": 2.37}, {"charges": "+1/0", "above_valence_band_eV": 1.74, "below_conduction_band_eV": 0.75}, {"charges": "0/-1", "above_valence_band_eV": 2.14, "below_conduction_band_eV": 0.36}], "formation_energy_with_fermi_level_at_valence_band_top_eV": {"+3": 0.41, "+2": 0.06, "+1": 0.19, "0": 1.93, "-1": 4.07}, "formation_energy_with_fermi_level_in_mid_gap_eV": 1.44, "growth_for_these_energies": {"favours_the_defect": "most", "chemical_potentials_from_elements_at_0_K_eV": {"As": 0.0, "Zn": -1.47}, "in_equilibrium_with": ["the phases into which the crystal would decompose, in its place", "solid As₄Se₄ from the Materials Project", "solid ZnSe from the Materials Project"]}, "unpaired_electrons": {"+2": 1, "+1": 0, "0": 1, "-1": 0}, "capture_of_a_carrier": {"charge_before": 0, "captures": "hole", "zero_phonon_line_eV": 1.74, "relaxation_energy_eV": 0.76, "mean_phonon_energy_meV": 12, "huang_rhys_factor": 61.4, "classical_barrier_to_nonradiative_capture_eV": 0.32, "emission_peak_if_radiative_eV": 0.98, "emission_width_at_300_K_eV": 0.47}}, "bader_charges": {"method": "Bader's partition of r²SCAN's density in our DFT code, on VASP's structures and spins, in units of e. They are usually much smaller than formal charges.", "by_the_cell's_charge": {"+2": {"guest": 0.65, "atom_that_it_replaces": 0.84, "nearest_neighbours": [{"element": "Se", "count": 4, "mean_charge": -0.59, "in_the_perfect_crystal": -0.84}]}, "+1": {"guest": 0.65, "atom_that_it_replaces": 0.84, "nearest_neighbours": [{"element": "Se", "count": 4, "mean_charge": -0.69, "in_the_perfect_crystal": -0.84}]}, "0": {"guest": 0.43, "atom_that_it_replaces": 0.84, "nearest_neighbours": [{"element": "Se", "count": 4, "mean_charge": -0.74, "in_the_perfect_crystal": -0.84}]}, "−1": {"guest": 0.19, "atom_that_it_replaces": 0.84, "nearest_neighbours": [{"element": "Zn", "count": 1, "mean_charge": 0.73, "in_the_perfect_crystal": 0.84}, {"element": "Se", "count": 3, "mean_charge": -0.75, "in_the_perfect_crystal": -0.84}]}}}, "second_code": {"method": "Our DFT code repeated the stable states in r²SCAN as single points on VASP's structures and spins, with its own PAW files and its own energies of the elements. It then searched each for a lower electronic state, with the spin free and the atoms held. The structures, the band edges, any change in a larger supercell and any hydrogen-like estimate are taken from the first calculation, so those aren't checked.", "levels_above_valence_band": {"(+2/+1)": {"VASP_eV": 0.13, "dft_eV": 0.15, "difference_as_percent_of_the_gap": 0.7}, "(+1/0)": {"VASP_eV": 1.74, "dft_eV": 1.75, "difference_as_percent_of_the_gap": 0.2}, "(0/−1)": {"VASP_eV": 2.14, "dft_eV": 2.15, "difference_as_percent_of_the_gap": 0.4}}, "formation_energy_from_the_elements_in_mid_gap": {"VASP_eV": 2.86, "dft_eV": 2.9, "difference_as_percent": 1.6}, "search_by_charge": {"+2": "It found no state more than 0.05 eV lower.", "+1": "It found no state more than 0.05 eV lower.", "0": "It found no state more than 0.05 eV lower.", "−1": "It found no state more than 0.05 eV lower."}}, "g0w0": {"method": "Our DFT code ran G₀W₀ from r²SCAN, without spin–orbit coupling, on the host's own cell, with a k-mesh of 2×2×2, and on the defect's closed shells, with the supercell's 64 sites and one k-point. A closed shell's quasiparticle gives the level with the atoms held, and our own code corrects that for the cell's size, taking its charge as a point. VASP's energy of the relaxation that follows is added where an electron leaves, and subtracted where one arrives. A level that takes several electrons at once is the mean of its steps. These levels weren't converged in the cell's size or checked against measurements, and a d or f level can depend strongly on the functional from which G₀W₀ starts.", "host's_gap_eV": 2.88, "levels": {"(+2/+1)": {"r²SCAN's_level_as_percent_of_HSE06's_gap": 5, "G₀W₀'s_level_above_its_valence_band_eV": 0.3, "as_percent_of_its_gap": 10, "steps": [{"from_charge": 1, "to_charge": 2, "G₀W₀'s_level_with_the_atoms_held_eV": 0.07, "r²SCAN's_relaxation_energy_eV": 0.25, "change_in_a_larger_supercell_eV": -0.02}]}, "(+1/0)": {"r²SCAN's_level_as_percent_of_HSE06's_gap": 70, "G₀W₀'s_level_above_its_valence_band_eV": 2.07, "as_percent_of_its_gap": 72, "steps": [{"from_charge": 1, "to_charge": 0, "G₀W₀'s_level_with_the_atoms_held_eV": 2.92, "r²SCAN's_relaxation_energy_eV": 0.93, "change_in_a_larger_supercell_eV": 0.07}]}, "(0/−1)": {"r²SCAN's_level_as_percent_of_HSE06's_gap": 86, "G₀W₀'s_level_above_its_valence_band_eV": 2.33, "as_percent_of_its_gap": 81, "steps": [{"from_charge": -1, "to_charge": 0, "G₀W₀'s_level_with_the_atoms_held_eV": 1.49, "r²SCAN's_relaxation_energy_eV": 0.85}]}}}}, "HSE06": {"method": {"name": "HSE06 supercell at one k-point, with the atoms relaxed from where r²SCAN left them after a search in PBEsol, and corrected for its size, with r²SCAN's changes of energy in a larger supercell of 128 atoms", "program": "Our DFT code, after the semilocal runs in VASP 6.6.1, with our own scripts for the search, the relaxations and the size correction", "known_error": "As it's run here, against 18 measured levels of s and p elements on a site (13 in Si or Ge), this method was 0.08 eV off on average, or 9% of the gap (36% at worst), and mostly too high, where guessing mid-gap is 32% off. That passed our mark. The tests of the method as it's run here weren't blind: the calculation, and our rules for which values count, were refined after results on those cases had been seen, though nothing was fitted to them."}, "values": {"host_band_gap_eV": 2.5, "stable_charges": [2, 1, 0, -1], "transition_levels": [{"charges": "+2/+1", "above_valence_band_eV": 0.19, "below_conduction_band_eV": 2.3}, {"charges": "+1/0", "above_valence_band_eV": 1.78, "below_conduction_band_eV": 0.71}, {"charges": "0/-1", "above_valence_band_eV": 2.19, "below_conduction_band_eV": 0.31}], "capture_of_a_carrier": {"charge_before": 0, "captures": "hole", "zero_phonon_line_eV": 1.78, "relaxation_energy_eV": 0.85, "mean_phonon_energy_meV": 14, "huang_rhys_factor": 63.0, "classical_barrier_to_nonradiative_capture_eV": 0.25, "emission_peak_if_radiative_eV": 0.93, "emission_width_at_300_K_eV": 0.5}}}, "DD-RSH-CAM": {"method": {"name": "DD-RSH-CAM supercell at one k-point, with the atoms relaxed from where r²SCAN left them after a search in PBEsol, and corrected for its size, with r²SCAN's changes of energy in a larger supercell of 128 atoms", "program": "Our DFT code, after the semilocal runs in VASP 6.6.1, with our own scripts for the search, the relaxations and the size correction", "known_error": "As it's run here, against 16 measured levels of s and p elements on a site (13 in Si or Ge), this method was 0.10 eV off on average, or 10% of the gap (42% at worst), and mostly too high, where guessing mid-gap is 31% off. That passed our mark. It gave no value for 2 more. The tests of the method as it's run here weren't blind: the calculation, and our rules for which values count, were refined after results on those cases had been seen, though nothing was fitted to them."}, "values": {"host_band_gap_eV": 3.2, "stable_charges": [3, 2, 1, 0, -1], "transition_levels": [{"charges": "+3/+2", "above_valence_band_eV": 0.14, "below_conduction_band_eV": 3.06}, {"charges": "+2/+1", "above_valence_band_eV": 0.57, "below_conduction_band_eV": 2.63}, {"charges": "+1/0", "above_valence_band_eV": 2.12, "below_conduction_band_eV": 1.08}, {"charges": "0/-1", "above_valence_band_eV": 2.62, "below_conduction_band_eV": 0.59}], "capture_of_a_carrier": {"charge_before": 0, "captures": "hole", "zero_phonon_line_eV": 2.12, "relaxation_energy_eV": 0.86, "mean_phonon_energy_meV": 14, "huang_rhys_factor": 60.8, "classical_barrier_to_nonradiative_capture_eV": 0.46, "emission_peak_if_radiative_eV": 1.26, "emission_width_at_300_K_eV": 0.5}}}}, "agreement": "The functionals r²SCAN, HSE06 and DD-RSH-CAM agree that this defect can turn positive (a donor level) or negative (an acceptor level), but not on its charges: in r²SCAN and HSE06 it is stable at a charge of +2, +1, 0 and −1; in DD-RSH-CAM at +3, +2, +1, 0 and −1. A level counts here however deep it is, and needn't dope the crystal. Of the levels that can be compared, (+2/+1) differs most: r²SCAN, HSE06 and DD-RSH-CAM put it 5%, 8% and 18% of the way up their gaps, and differ by 13% of the gap. These results aren't independent: the hybrids start from r²SCAN's structures and spins, or from each other's, and try no other charge, and r²SCAN takes HSE06's band edges.", "formation_energy_from_the_elements_in_mid_gap": {"about": "The guest comes from its element at 0 K, and any atom that it replaces returns to its own, so no compound limits their chemical potentials. The Fermi level is in the middle of HSE06's gap, and each method has its own lowest charge there. The elements have r²SCAN's structures and magnetic orders in each method, but for weak moments and moves worth under 0.05 eV, and any change that r²SCAN found in a larger supercell is added in each. Unless it's noted otherwise, the r²SCAN and rev-vdW-DF2 values are VASP's, shifted by our DFT code's difference from it on single points in r²SCAN. The HSE06 value comes from the same code and supercells as its levels, with no dispersion forces. The rev-vdW-DF2 value comes from single points in VASP on r²SCAN's structures and spins, at each charge within 0.5 eV of the lowest in r²SCAN. HSE06's and rev-vdW-DF2's formation energies haven't been checked against measurements.", "r²SCAN": {"program": "VASP, shifted towards our DFT code", "charge": 1, "energy_eV": 2.9}, "HSE06": {"program": "our DFT code", "charge": 1, "energy_eV": 3.07, "by_charge_with_fermi_level_at_valence_band_top_eV": {"+2": 1.63, "+1": 1.82, "0": 3.61, "−1": 5.79}}, "rev-vdW-DF2": {"program": "VASP, shifted towards our DFT code", "charge": 1, "energy_eV": 2.4}, "agreement": {"on_the_sign": "they agree", "spread_eV": 0.67, "spread_as_percent_of_the_mean_size": 24}}, "explaining_quantities": {"about": "These are for the first supercell, and the charges that came out stable, except those whose energy is only an estimate. Each functional relaxes from the last one's structure, and stops once it's predicted to gain under 8 meV more (16 in r²SCAN, after its first step), so distances may be a few hundredths of an Å off its own minimum, or still the last one's. One k-point can split bonds that should be equal, by as much as 6% for a soft centre in a narrow gap, and so a splitting of that size doesn't show a real distortion. A guest's move off its site may be false too. Orbitals are Kohn–Sham ones at the supercell's one k-point, which misses the band edges, and count from that functional's own valence-band top with no correction for the cell's charge, so they aren't transition levels. The nearest atoms needn't all be bonded.", "host_band_edges_on_r²SCAN's_structure_with_the_mean_potentials_aligned": {"r²SCAN": {"valence_band_top_eV": 0.0, "conduction_band_bottom_eV": 1.95}, "HSE06": {"valence_band_top_eV": -0.34, "conduction_band_bottom_eV": 2.16}}, "host_static_permittivity_in_r²SCAN_principal_values": [9.2, 9.2, 9.2], "r²SCAN": {"moments_and_shares": "within VASP's atomic spheres", "nearest_atoms_of_the_replaced_atom_Å": {"Se": [2.47, 2.47, 2.47, 2.47]}, "by_charge": {"+2": {"nearest_atoms_Å": {"Se": [2.5, 2.52, 2.53, 2.52]}, "guest_off_its_site_Å": 0.01, "largest_move_of_a_host_atom_Å": 0.11, "the_cell's_moment_μB": 1, "moment_on_the_guest_μB": 0.07, "highest_filled_orbital": {"eV": -0.07, "percent_on_the_guest": 15}, "lowest_empty_orbital": {"eV": 0.37, "percent_on_the_guest": 16}}, "+1": {"no_atom_moved_in_this_functional": true, "nearest_atoms_Å": {"Se": [2.57, 2.63, 2.63, 2.63]}, "guest_off_its_site_Å": 0.06, "largest_move_of_a_host_atom_Å": 0.18, "the_cell's_moment_μB": 0, "highest_filled_orbital": {"eV": 0.14, "percent_on_the_guest": 14}, "lowest_empty_orbital": {"eV": 2.21, "percent_on_the_guest": 42}}, "0": {"no_atom_moved_in_this_functional": true, "nearest_atoms_Å": {"Se": [2.59, 2.59, 2.59, 3.09]}, "guest_off_its_site_Å": 0.69, "largest_move_of_a_host_atom_Å": 0.26, "the_cell's_moment_μB": 1, "moment_on_the_guest_μB": 0.35, "highest_filled_orbital": {"eV": 0.99, "percent_on_the_guest": 44}, "lowest_empty_orbital": {"eV": 2.1, "percent_on_the_guest": 54}}, "-1": {"nearest_atoms_Å": {"Zn": [2.45], "Se": [2.62, 2.63, 2.67]}, "guest_off_its_site_Å": 0.82, "largest_move_of_a_host_atom_Å": 1.08, "the_cell's_moment_μB": 0, "highest_filled_orbital": {"eV": 1.03, "percent_on_the_guest": 31}, "lowest_empty_orbital": {"eV": 2.79, "percent_on_the_guest": 39}}}}, "HSE06": {"moments_and_shares": "Hirshfeld's and Voronoi's, in our DFT code", "nearest_atoms_of_the_replaced_atom_Å": {"Se": [2.47, 2.47, 2.47, 2.47]}, "by_charge": {"+2": {"nearest_atoms_Å": {"Se": [2.48, 2.51, 2.5, 2.51]}, "guest_off_its_site_Å": 0.01, "largest_move_of_a_host_atom_Å": 0.11, "the_cell's_moment_μB": 1, "moment_on_the_guest_μB": 0.07, "highest_filled_orbital": {"eV": 0.18, "percent_on_the_guest": 13}, "lowest_empty_orbital": {"eV": 1.0, "percent_on_the_guest": 13}}, "+1": {"nearest_atoms_Å": {"Se": [2.54, 2.61, 2.61, 2.61]}, "guest_off_its_site_Å": 0.06, "largest_move_of_a_host_atom_Å": 0.17, "the_cell's_moment_μB": 0, "highest_filled_orbital": {"eV": 0.34, "percent_on_the_guest": 12}, "lowest_empty_orbital": {"eV": 2.87, "percent_on_the_guest": 38}}, "0": {"nearest_atoms_Å": {"Se": [2.58, 2.58, 2.58, 3.09]}, "guest_off_its_site_Å": 0.7, "largest_move_of_a_host_atom_Å": 0.25, "the_cell's_moment_μB": 1, "moment_on_the_guest_μB": 0.6, "highest_filled_orbital": {"eV": 1.01, "percent_on_the_guest": 44}, "lowest_empty_orbital": {"eV": 2.62, "percent_on_the_guest": 52}}, "-1": {"nearest_atoms_Å": {"Zn": [2.47], "Se": [2.6, 2.6, 2.66]}, "guest_off_its_site_Å": 0.82, "largest_move_of_a_host_atom_Å": 1.06, "the_cell's_moment_μB": 0, "highest_filled_orbital": {"eV": 1.13, "percent_on_the_guest": 31}, "lowest_empty_orbital": {"eV": 3.45, "percent_on_the_guest": 34}}}}, "DD-RSH-CAM": {"moments_and_shares": "Hirshfeld's and Voronoi's, in our DFT code", "nearest_atoms_of_the_replaced_atom_Å": {"Se": [2.47, 2.47, 2.47, 2.47]}, "by_charge": {"+3": {"nearest_atoms_Å": {"Se": [2.37, 2.37, 2.37, 2.37]}, "guest_off_its_site_Å": 0.01, "largest_move_of_a_host_atom_Å": 0.16, "the_cell's_moment_μB": 0, "highest_filled_orbital": {"eV": -0.31, "percent_on_the_guest": 0}, "lowest_empty_orbital": {"eV": 1.66, "percent_on_the_guest": 15}}, "+2": {"nearest_atoms_Å": {"Se": [2.47, 2.49, 2.49, 2.49]}, "guest_off_its_site_Å": 0.01, "largest_move_of_a_host_atom_Å": 0.12, "the_cell's_moment_μB": 1, "moment_on_the_guest_μB": 0.08, "highest_filled_orbital": {"eV": 0.33, "percent_on_the_guest": 13}, "lowest_empty_orbital": {"eV": 1.58, "percent_on_the_guest": 14}}, "+1": {"nearest_atoms_Å": {"Se": [2.52, 2.6, 2.6, 2.6]}, "guest_off_its_site_Å": 0.07, "largest_move_of_a_host_atom_Å": 0.16, "the_cell's_moment_μB": 0, "highest_filled_orbital": {"eV": 0.51, "percent_on_the_guest": 12}, "lowest_empty_orbital": {"eV": 3.43, "percent_on_the_guest": 39}}, "0": {"nearest_atoms_Å": {"Se": [2.56, 2.56, 2.56, 3.05]}, "guest_off_its_site_Å": 0.7, "largest_move_of_a_host_atom_Å": 0.23, "the_cell's_moment_μB": 1, "moment_on_the_guest_μB": 0.6, "highest_filled_orbital": {"eV": 1.15, "percent_on_the_guest": 43}, "lowest_empty_orbital": {"eV": 3.19, "percent_on_the_guest": 51}}, "-1": {"nearest_atoms_Å": {"Zn": [2.5], "Se": [2.58, 2.58, 2.65]}, "guest_off_its_site_Å": 0.83, "largest_move_of_a_host_atom_Å": 1.01, "the_cell's_moment_μB": 0, "highest_filled_orbital": {"eV": 1.34, "percent_on_the_guest": 33}, "lowest_empty_orbital": {"eV": 4.07, "percent_on_the_guest": 34}}}}}, "structure": {"host": {"relaxed_in": "r²SCAN", "relaxed_by": "our DFT code", "cell": {"a": 11.404}, "sites": [["Mg", "4a", 0, 0, 0], ["Zn", "4b", 0.5, 0.5, 0.5], ["Zn", "24g", 0.0001, 0.25, 0.25], ["Se", "16e", 0.128, 0.128, 0.128], ["Se", "16e", 0.6251, 0.6251, 0.6251]], "starting_structure": "an ordered model of a disordered alloy, made by putting other elements into a structure from the Materials Project or the Crystallography Open Database and relaxing it with the learned potential PET-OMat"}, "defect_in_r²SCAN": {"supercell_vectors_Å": [[0.0, 11.404, 0.0], [-11.404, 0.0, 0.0], [0.0, 0.0, 11.404]], "the_16_nearest_atoms_from_the_guest_by_charge_Å": {"+2": [["Se", -1.44, -1.44, 1.45], ["Se", 1.46, 1.46, 1.46], ["Se", 1.46, -1.46, -1.46], ["Se", -1.46, 1.46, -1.46], ["Zn", 0.06, 2.9, -2.9], ["Zn", 2.9, 0.06, -2.9], ["Zn", 2.9, 2.9, -0.06], ["Zn", -2.9, -2.9, -0.08], ["Zn", -2.9, 2.91, 0.07], ["Zn", -2.9, 0.09, 2.91], ["Zn", 2.91, -2.9, 0.07], ["Zn", 0.09, -2.9, 2.91], ["Zn", -2.9, -0.06, -2.91], ["Zn", -0.06, -2.9, -2.91], ["Zn", 2.91, -0.06, 2.91], ["Zn", -0.06, 2.91, 2.91]], "+1": [["Se", -1.48, -1.48, 1.48], ["Se", 1.47, -1.6, -1.48], ["Se", -1.6, 1.47, -1.48], ["Se", 1.47, 1.47, 1.6], ["Zn", -0.03, 2.85, -2.85], ["Zn", 2.85, -0.03, -2.85], ["Zn", 2.85, 2.85, 0.03], ["Zn", 2.87, -2.95, 0.07], ["Zn", -2.95, 2.87, 0.07], ["Zn", -0.08, 2.87, 2.95], ["Zn", 2.87, -0.08, 2.95], ["Zn", -2.95, -0.08, -2.88], ["Zn", -0.08, -2.95, -2.88], ["Zn", -2.92, 0.02, 2.92], ["Zn", 0.02, -2.92, 2.92], ["Zn", -2.92, -2.92, -0.02]], "0": [["Se", 1.16, -2.0, -1.17], ["Se", -2.0, 1.16, -1.17], ["Se", 1.16, 1.16, 2.0], ["Se", -1.79, -1.79, 1.79], ["Zn", 2.49, 2.49, 0.41], ["Zn", 2.49, -0.41, -2.5], ["Zn", -0.41, 2.49, -2.49], ["Se", 1.05, 3.83, -1.05], ["Se", 3.83, 1.05, -1.05], ["Se", 1.05, 1.05, -3.83], ["Zn", 2.49, -3.32, 0.45], ["Zn", 2.49, -0.45, 3.32], ["Zn", -3.32, 2.49, 0.45], ["Zn", -0.45, 2.49, 3.32], ["Zn", -0.45, -3.33, -2.49], ["Zn", -3.33, -0.45, -2.5]], "-1": [["Zn", 1.71, 0.3, -1.72], ["Se", 1.06, 1.24, 2.05], ["Se", -2.06, 1.24, -1.07], ["Se", 1.15, -2.12, -1.15], ["Se", -2.0, -1.77, 1.99], ["Zn", 2.42, 2.65, 0.57], ["Zn", -0.59, 2.64, -2.43], ["Se", 0.87, 1.21, -3.78], ["Se", 3.78, 1.22, -0.89], ["Zn", 2.35, -3.31, 0.57], ["Zn", -0.57, -3.31, -2.36], ["Se", 0.94, 3.92, -0.95], ["Zn", 2.34, -0.36, 3.42], ["Zn", -3.43, -0.37, -2.35], ["Zn", -0.57, 2.5, 3.4], ["Zn", -3.42, 2.5, 0.55]]}}}, "notes": {"on all the methods": ["Charges from +3 to −1 were calculated, in a supercell of 64 atoms whose images lie 11.4 Å apart. There, at one mean-value k-point, away from Γ, VASP relaxed 80 defect structures with PBEsol, and then, with r²SCAN, the best at each charge that the defect held. A relaxation stops, often at its first step in the second functional, once it is predicted to gain under 4 meV more in the first or 8 meV in the second (16 after its first step), and that gain is counted. One that runs out of steps may have up to 50 meV left. The size correction (after Kumagai and Oba) uses a static permittivity of 9.2. Of the structures in PBEsol, 36 began from random distortions on the reported site, at charges of +3, +2, +1, 0 and −1. Where PBEsol left other forms near the best there, the lowest few were relaxed in r²SCAN too. Last, five in PBEsol began from the best structure of a nearby charge. That stage, with its finds carried to nearby charges, lowered the first supercell's own state by 0.25 eV at −1. Each of two sites of Zn had its own search through the charges. The numbers here are for the site Zn1, on which the defect costs least in r²SCAN, to within 0.05 eV, at a charge of 0.", "The levels on the other site are only for information, and are from r²SCAN's energies in the first supercell, counted from HSE06's valence-band top. On Zn2 it costs 0.06 eV more in mid-gap, and has (+2/+1) at 0.16 eV; (+1/0) at 1.66 eV; (0/−1) at 2.19 eV.", "Only the nearest neighbours are listed, so longer bonds may be left out.", "An element's sites are numbered in the order in which the structure lists them.", "Every value leaves out spin–orbit coupling, which in r²SCAN narrows the host's gap by 0.12 eV (6%).", "The host was relaxed with its symmetry kept. On a coarser k-mesh that both codes took, VASP's gap with the supercell's PAW files differs from our DFT code's in HSE06 by −0.019 eV (−0.7%), and in DD-RSH-CAM by −0.023 eV (−0.7%).", "DD-RSH-CAM's share of exact exchange comes from the electronic permittivity in r²SCAN, and wasn't made self-consistent. Fitted to the screening in the random-phase approximation on r²SCAN's bands, its inverse range is 1.22 Å⁻¹.", "The search can still miss a lower structure. In 91 settled defects of a random sample, twelve further random starting structures at each charge that they held lowered the least energy at some Fermi level by over 0.1 eV in 11, in r²SCAN's first supercell. The median of those falls was 0.4 eV (17% of the gap), and the largest 1.9 eV. Counting unstable charges too, 27 of 424 states fell by over 0.1 eV. This record's values include no such further random structures.", "At a charge of −1, the stage with random starts replaced the search's earlier state, for a gain of under 0.5 eV. That earlier state didn't go on to any larger supercell or hybrid, where it could be the lower. ", "To scale any error here, 0.1 eV is 4% of this crystal's gap in HSE06. The tests and other runs of ours that the methods' notes cite mostly used earlier builds of the programs."], "on r²SCAN": ["Aligned by the mean electrostatic potential, HSE06's valence-band top lies 0.34 eV below r²SCAN's, and its conduction-band bottom 0.20 eV above r²SCAN's, whose gap is 1.95 eV with the supercell's settings. Unless it is said below, a deep level stays put while those edges move, so its depth changes by that edge's shift.", "With r²SCAN, VASP also relaxed the states that are stable or nearly so in a larger supercell, of 128 atoms whose images lie 16.1 Å apart, and corrected them likewise. That changed their energies by +0.19 eV at +3, +0.07 eV at +2, +0.04 eV at +1, +0.12 eV at 0 and +0.11 eV at −1. The results include those changes, while the structures and the relaxation that follows a capture are the first cell's. Any other charge takes the change of the nearest one that was repeated. Counting from the valence-band top, the first cell alone gave (+2/+1) at 0.15 eV; (+1/0) at 1.67 eV; (0/−1) at 2.14 eV.", "At a charge of +2, with one unpaired electron and 82% of the atoms' spin on four Se and one As, it has 4 Se at 2.50 to 2.53 Å, where Zn had 4 Se at 2.47 Å. At a charge of +1, it has 4 Se at 2.57 to 2.63 Å, where Zn had 4 Se at 2.47 Å. At a charge of 0, with one unpaired electron and 63% of the atoms' spin on one As, it has 4 Se at 2.59 to 3.09 Å, where Zn had 4 Se at 2.47 Å, and lies 0.7 Å off the site. At a charge of −1, it has 1 Zn at 2.45 Å and 3 Se at 2.62 to 2.67 Å, where Zn had 4 Se at 2.47 Å (of which 1 Se is now 3.33 Å away), and lies 0.8 Å off the site, and one Zn atom has moved 1.1 Å towards the defect's site.", "These energies put the crystal 8 meV per atom above its competing phases of other formulas, which is within the functional's error, so it is taken as level with them, which narrows the chemical potentials' range or fixes them.", "At a charge of 0 the defect can capture a hole from the valence-band top, which frees 1.74 eV. The atoms then move, by 6.1 amu^½ Å in mass-weighted distance, and give 0.76 eV to phonons, so the emission peaks at 0.98 eV. Of that relaxation, 0.06 eV is the correction for the cell's size, mostly for the ions' polarisation beyond it. The motion and its forces are only those within the cell. By the forces that set off that motion, the phonons' mean energy is 12 meV, and so the Huang–Rhys factor is 61. That makes the band 0.23 eV wide at half its height in the cold, and 0.47 eV at 300 K. The two states' parabolas cross 0.32 eV up, which is the classical barrier to capture without light. Any error in HSE06's gap passes into these energies. Stiff modes rule the phonons' mean energy, so the Huang–Rhys factor is a lower bound. In our tests of an earlier version of this method in GaN, emission peaks were 0.15 to 0.9 eV too low, or 4 to 26% of its gap.", "That near the valence-band top, and at so high a charge, (+2/+1) may not lie in the gap at all, given the error of the correction for the cell's size.", "At a charge of +3, where it isn't stable, the last carriers may be the band's own, which only so small a cell holds near the defect. The size correction reaches 1.6 eV in the first supercell, so the energy at a charge of +3 is less sure. The level (+2/+1) lies inside r²SCAN's own valence band, and would leave the gap if it moved with that edge to HSE06's. HSE06 often makes so wide a gap too narrow, by a few tenths of an eV or, in the widest, by over 2 eV, so levels may lie further from one edge or both than is given, and one just inside the true gap may be missed. The edges' error also passes into the formation energies of charged states, and of those with a shallow or localised carrier.", "The chemical potentials rest on energies at 0 K in r²SCAN, by our DFT code, of the elements, the host and any competing phases, each relaxed within its symmetry and searched for lower magnetic states in small cells. Those phases were picked from lists of known and predicted crystals by earlier calculations and learned potentials' estimates, so one may have been missed. Unmeasured cells that seem to be only the host with a little of the guest weren't counted.", "The formation energy depends only on the difference between the two chemical potentials, and other pairs may give the same.", "The potentials depend on a compound that is made of molecules, and is counted as a solid at 0 K. If it's a gas in a real growth, the defect's cost could differ by an eV or more."], "on HSE06": ["Our DFT code then relaxed the perfect cell and five of the defect's structures in HSE06, on the same lattice. The perfect cell's atoms hardly moved. The valence-band top and the gap of 2.50 eV are HSE06's by our DFT code for the crystal's own cell, whose atoms were relaxed likewise, but on a k-mesh and with its symmetry kept. That hardly changed the gap.", "At each structure's end our DFT code searched for a lower electronic state, with the net spin free. The atoms were held in that search, so it can miss a state that is lower only once they have moved. For the states that count it found none more than 0.03 eV lower.", "With r²SCAN, VASP also relaxed the states that are stable or nearly so in a larger supercell, of 128 atoms whose images lie 16.1 Å apart, and corrected them likewise. That changed their energies by +0.19 eV at +3, +0.07 eV at +2, +0.04 eV at +1, +0.12 eV at 0 and +0.11 eV at −1. HSE06 wasn't run in that cell, and its energies at those charges are given the same changes. Any other charge takes the change of the nearest one that was repeated.", "As the Fermi level rises through the gap, the defect's charge goes from +2 to +1, then 0, then −1. (+2/+1) lies 0.19 eV above the valence-band top and 2.30 eV below the conduction-band bottom. (+1/0) lies 1.78 eV above the valence-band top and 0.71 eV below the conduction-band bottom. (0/−1) lies 2.19 eV above the valence-band top and 0.31 eV below the conduction-band bottom.", "Counting from the valence-band top, the study from r²SCAN's energies, in the same gap, has (+2/+1) at 0.13 eV; (+1/0) at 1.74 eV; (0/−1) at 2.14 eV.", "At a charge of +2, with one unpaired electron and 71% of the atoms' spin on four Se, it has 4 Se at 2.48 to 2.51 Å, where Zn had 4 Se at 2.47 Å. At a charge of +1, it has 4 Se at 2.54 to 2.61 Å, where Zn had 4 Se at 2.47 Å. At a charge of 0, with one unpaired electron and 61% of the atoms' spin on one As, it has 4 Se at 2.58 to 3.09 Å, where Zn had 4 Se at 2.47 Å, and lies 0.7 Å off the site. At a charge of −1, it has 1 Zn at 2.47 Å and 3 Se at 2.60 to 2.66 Å, where Zn had 4 Se at 2.47 Å (of which 1 Se is now 3.30 Å away), and lies 0.8 Å off the site, and one Zn atom has moved 1.1 Å towards the defect's site.", "The defect's own relaxation in HSE06 gained 0.03 eV at +3, 0.02 eV at +2, 0.01 eV at +1, 0.00 eV at 0 and 0.02 eV at −1.", "At a charge of 0 the defect can capture a hole from the valence-band top, which frees 1.78 eV. The atoms then move, by 6.1 amu^½ Å in mass-weighted distance, and give 0.85 eV to phonons, so the emission peaks at 0.93 eV. Of that relaxation, 0.07 eV is the correction for the cell's size, mostly for the ions' polarisation beyond it. The motion and its forces are only those within the cell. By the forces that set off that motion, the phonons' mean energy is 14 meV, and so the Huang–Rhys factor is 63. That makes the band 0.25 eV wide at half its height in the cold, and 0.50 eV at 300 K. The two states' parabolas cross 0.25 eV up, which is the classical barrier to capture without light. Any error in HSE06's gap passes into these energies. Stiff modes rule the phonons' mean energy, so the Huang–Rhys factor is a lower bound. This hybrid's light, as it's calculated here, wasn't checked against measurement.", "That near the valence-band top, and at so high a charge, (+2/+1) may not lie in the gap at all, given the error of the correction for the cell's size.", "HSE06 often makes so wide a gap too narrow, by a few tenths of an eV or, in the widest, by over 2 eV, so levels may lie further from one edge or both than is given, and one just inside the true gap may be missed."], "on DD-RSH-CAM": ["Our DFT code then relaxed the perfect cell and five of the defect's structures in DD-RSH-CAM, on the same lattice. The perfect cell's atoms moved by up to 0.01 Å, which gained 0.02 eV, and the defect's structures were given the same moves beforehand. The valence-band top and the gap of 3.20 eV are DD-RSH-CAM's by our DFT code for the crystal's own cell, whose atoms were relaxed likewise, but on a k-mesh and with its symmetry kept. That hardly changed the gap. DD-RSH-CAM's share of exact exchange falls from 100% at short range to 16% at long range, which is the inverse of the crystal's electronic permittivity, and is half way between at 0.4 Å.", "At each structure's end our DFT code searched for a lower electronic state, with the net spin free. The atoms were held in that search, so it can miss a state that is lower only once they have moved. For the states that count it found none more than 0.03 eV lower.", "With r²SCAN, VASP also relaxed the states that are stable or nearly so in a larger supercell, of 128 atoms whose images lie 16.1 Å apart, and corrected them likewise. That changed their energies by +0.19 eV at +3, +0.07 eV at +2, +0.04 eV at +1, +0.12 eV at 0 and +0.11 eV at −1. DD-RSH-CAM wasn't run in that cell, and its energies at those charges are given the same changes. Any other charge takes the change of the nearest one that was repeated.", "As the Fermi level rises through the gap, the defect's charge goes from +3 to +2, then +1, then 0, then −1. (+3/+2) lies 0.14 eV above the valence-band top and 3.06 eV below the conduction-band bottom. (+2/+1) lies 0.57 eV above the valence-band top and 2.63 eV below the conduction-band bottom. (+1/0) lies 2.12 eV above the valence-band top and 1.08 eV below the conduction-band bottom. (0/−1) lies 2.62 eV above the valence-band top and 0.59 eV below the conduction-band bottom.", "Counting from the valence-band top, the study from r²SCAN's energies, in HSE06's gap of 2.5 eV, has (+2/+1) at 0.13 eV; (+1/0) at 1.74 eV; (0/−1) at 2.14 eV. That puts (+2/+1) 2.37 eV, (+1/0) 0.75 eV and (0/−1) 0.36 eV below HSE06's conduction-band bottom.", "At a charge of +3, it has 4 Se at 2.37 Å, where Zn had 4 Se at 2.47 Å. At a charge of +2, with one unpaired electron and 79% of the atoms' spin on four Se and one As, it has 4 Se at 2.47 to 2.49 Å, where Zn had 4 Se at 2.47 Å. At a charge of +1, it has 4 Se at 2.52 to 2.60 Å, where Zn had 4 Se at 2.47 Å. At a charge of 0, with one unpaired electron and 60% of the atoms' spin on one As, it has 4 Se at 2.56 to 3.05 Å, where Zn had 4 Se at 2.47 Å, and lies 0.7 Å off the site. At a charge of −1, it has 1 Zn at 2.50 Å and 3 Se at 2.58 to 2.65 Å, where Zn had 4 Se at 2.47 Å (of which 1 Se is now 3.29 Å away), and lies 0.8 Å off the site, and one Zn atom has moved 1.0 Å towards the defect's site.", "The defect's own relaxation in DD-RSH-CAM gained 0.06 eV at +3, 0.03 eV at +2, 0.02 eV at +1, 0.01 eV at 0 and 0.05 eV at −1.", "At a charge of 0 the defect can capture a hole from the valence-band top, which frees 2.12 eV. The atoms then move, by 6.1 amu^½ Å in mass-weighted distance, and give 0.86 eV to phonons, so the emission peaks at 1.26 eV. Of that relaxation, 0.08 eV is the correction for the cell's size, mostly for the ions' polarisation beyond it. The motion and its forces are only those within the cell. By the forces that set off that motion, the phonons' mean energy is 14 meV, and so the Huang–Rhys factor is 61. That makes the band 0.26 eV wide at half its height in the cold, and 0.50 eV at 300 K. The two states' parabolas cross 0.46 eV up, which is the classical barrier to capture without light. Any error in DD-RSH-CAM's gap passes into these energies. Stiff modes rule the phonons' mean energy, so the Huang–Rhys factor is a lower bound. This hybrid's light, as it's calculated here, wasn't checked against measurement.", "That near the valence-band top, and at so high a charge, (+3/+2) may not lie in the gap at all, given the error of the correction for the cell's size."]}, "run_times": ["HSE06 single point, with a search for lower states, in our DFT code, 2 runs (64 atoms): 129 to 235 s each on 8 vCPUs (AMD EPYC, Intel Xeon).", "HSE06 relaxation, with a search for lower states, in our DFT code, 6 runs (64 atoms): 91 to 1,947 s each on 8 vCPUs (AMD EPYC, Intel Xeon).", "HSE06 band edges of the host in our DFT code (16 atoms): 20 s on 16 vCPUs (AMD EPYC).", "HSE06 relaxation of the host's own cell in our DFT code (16 atoms): 105 s on 8 vCPUs (Intel Xeon).", "HSE06 band edges of the host in our DFT code (16 atoms): 64 s on 8 vCPUs (AMD EPYC).", "DD-RSH-CAM single point, with a search for lower states, in our DFT code, 2 runs (64 atoms): 280 to 575 s each on 8 vCPUs (AMD EPYC, Intel Xeon).", "DD-RSH-CAM relaxation, with a search for lower states, in our DFT code, 6 runs (64 atoms): 210 to 974 s each on 8 vCPUs (AMD EPYC, Intel Xeon).", "DD-RSH-CAM band edges of the host in our DFT code (16 atoms): 48 s on 16 vCPUs (AMD EPYC).", "DD-RSH-CAM relaxation of the host's own cell in our DFT code (16 atoms): 224 s on 8 vCPUs (Intel Xeon).", "DD-RSH-CAM band edges of the host in our DFT code (16 atoms): 260 s on 8 vCPUs (Intel Xeon).", "HSE06 single point of a reference in our DFT code, 2 runs (2 atoms): 15 to 28 s each on 8 vCPUs (AMD EPYC).", "r²SCAN single point, with a search for lower states, in our DFT code, 5 runs (64 atoms): 57 to 608 s each on 8 vCPUs (AMD EPYC, Intel Xeon).", "r²SCAN single point of a reference in our DFT code, 2 runs (2 atoms): 4 to 5 s each on 8 vCPUs (AMD EPYC).", "G₀W₀ of the host in our DFT code (16 atoms): 23 s on 16 vCPUs (AMD EPYC).", "G₀W₀ of a doped supercell in our DFT code, 2 runs (64 atoms): 276 to 326 s each on 16 vCPUs (AMD EPYC)."]}